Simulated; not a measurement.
{"formula": "Sr2NiO3Cl", "space_group": "P4/nmm", "property": "optical response and colour of a metal", "method": {"name": "r²SCAN+U (U = 2.4 eV on Ni)", "program": "dft", "known_error": "In our tests on 21 metals, its reflectance near 633 nm missed the measured one by 4 percentage points in the median, but by 19 to 28 in copper, TiN and AuAl₂, and in an earlier test by 38 in VN."}, "notes": ["The spectrum is that of independent particles, without local fields or spin–orbit coupling. The free electrons' damping isn't calculated, but taken as 0.1 eV. The transitions between bands are smeared by 0.1 eV, and their lifetimes, which would smooth peaks and dips, are left out.", "A reflectance is a flat surface's at normal incidence, and the colour is that of its mirror reflection in daylight. They and ε are means over polarisations. The film is free-standing and has that mean ε, and the sunlight is AM1.5G. The sphere is far smaller than the wavelength, and a value for a range is a mean over photon energy. The dip is the lowest clear local minimum from 390 to 750 nm, and its place is only rough.", "These are the figures of the magnetic order that is given, and can change much with that order. The plasma energy and colour can be far off if the moments are false.", "The remaining notes are on the crystal's structure and ground state.", "r²SCAN+U can choose the wrong magnetic order, or give one to a crystal that really has none."], "caution": "Some of these results are doubtful; see the notes after them.", "structure": {"origin_choice": 2, "cell": {"a": 3.857, "c": 14.491}, "sites": [["Sr", "2c", 0.25, 0.25, 0.0949], ["Sr", "2c", 0.25, 0.25, 0.339], ["Ni", "2c", 0.25, 0.25, 0.7936], ["O", "2c", 0.25, 0.25, 0.9257], ["O", "4f", 0.75, 0.25, 0.2254], ["Cl", "2c", 0.25, 0.25, 0.5789]], "relaxed_in": "r²SCAN+U (U = 2.4 eV on Ni)", "starting_structure": "a calculated one from the Materials Project"}, "values": {"unscreened_plasma_energy_of_free_electrons_eV": null, "polarisation_of_plasmon_and_onset": "none, as they are those of the mean ε", "lowest_plasmon_eV": null, "interband_onset_eV": null, "reflectance_percent": {"450 nm": 11, "550 nm": 14, "633 nm": 10, "650 nm": 9}, "permittivity_at_633_nm": {"ε1": 3.3, "ε2": 0.91}, "dip_in_reflectance": {"wavelength_nm": 680, "reflectance_percent": 8}, "interband_ε2": {"0.5 eV": 21, "0.75 eV": 7.6, "1 eV": 2.1, "1.25 eV": 2.4, "1.5 eV": 1.7, "2 eV": 0.96, "3 eV": 1.6, "5 eV": 1.1}, "colour_CIELAB": {"L*": 43, "a*": -8, "b*": 4, "C*": 9}, "sunlight_absorbed_by_an_opaque_piece_percent": 81, "daylight_through_a_10_nm_film_percent": 80, "width_of_hyperbolic_range_eV": 0.16, "absorption_of_a_small_sphere_in_water_um2_per_um3": {"400 to 700 nm": 9.7, "700 to 1350 nm": 13}, "mean_interband_ε2_from_800_to_2500_nm": 6.2}, "ground_state": {"method": "r²SCAN+U", "program": "dft", "energy_above_hull_meV_per_atom": 17, "magnetic_order": "ferromagnetic", "kind_of_order_is_decided_in_this_method": false}, "notes_on_the_results": {"notes": ["In this method it is a semimetal, whose few free carriers depend on how the Fermi level is smeared. Their plasma energy comes out about 1.2 eV (1.5 across c and 0.1 along c), which is too rough to count as a value, and the plasmon gets none either.", "Up to 8 eV, the mean ε₂ of the transitions between bands has local peaks of 22 at 0.5 eV, 2.4 at 2.4 eV and 2.3 at 5.3 eV. It is already over 1 at 0.3 eV, the lowest energy that is looked at, so no onset is given. But it falls under 1 higher up. Counting only energies below 5 eV, it stays there longest from 4.27 eV, and that stretch ends at 4.95 eV.", "Between 0.5 and 5 eV, a small sphere of it in water absorbs with its most prominent peak at 1.00 eV, where its cross-section for each volume is 24 μm² per μm³ and ε is −2.8 + 2.9i for the polarisation that absorbs most. The sphere's plasmon needs ε₁ near −3.5 and a small ε₂.", "From 0.83 eV to 0.99 eV the crystal is hyperbolic: ε₁ is negative for one polarisation and positive for another, and in both larger in size than ε₂. The loss matters least at 0.88 eV, where ε is −6.3 + 4.8i across c and 2.0 + 0.70i along c. Its lower end is set by the positive ε₁, and just beyond it ε is 0.97 + 0.97i along c. Its upper end is set by the negative ε₁, and just beyond it ε is −2.8 + 2.9i across c.", "The remaining notes are on the crystal's structure and ground state.", "The magnetic order is undecided, since the lowest states are too close to rank with confidence.", "The Ni ions lie on a symmetry axis and, by a rough count from the net moment, may have their d level partly filled, and no run started from a Jahn–Teller distortion that alternates from ion to ion. So r²SCAN+U could have missed a gap that needs such a distortion, or an order of the orbitals or charges.", "The crystal comes out as a metal with its U, which suits insulators: a U favours moments, and an order of charges or orbitals that would open a gap can be missed."]}, "run_times": {"this_property": ["r²SCAN+U single point with independent-particle optics (14 atoms, 400 k-points, 96 empty bands, spin-polarised): 15 min on 16 vCPUs (AMD EPYC)."]}}